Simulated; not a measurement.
{"formula": "SrLaO2(O2)", "space_group": "Cm", "property": "surface energy and band edges", "of": {"face": "(1 0 0)", "terminations": ["O, with O at 0.94 Å, O at 1.51 Å and La at 1.81 Å beneath it as cut", "O, with Sr at 0.35 Å beneath it as cut"]}, "method": {"name": "r²SCAN on a slab, with HSE06 for the band edges that are marked so", "program": "dft", "known_error": "Magnets with a gap are untested, and on ten faces of other crystals ionisation energies were on average 0.8 eV too low in r²SCAN and 0.4 eV off in HSE06, and up to 1.7 and 1.1 too low."}, "notes": ["The slab was started in the crystal's magnetic order, and no other was tried at the face.", "The band edges given are the crystal's own.", "The surface stress is rough: in our test on one face of a metal, it went from 0.8 to 1.9 N/m with the mesh and the thickness.", "The moments are sizes, for each element's outermost atoms, however deep those lie. Each is within a sphere whose radius is about 0.4 of its atom's shortest bond, so a change in that bond at the face changes the value by that alone.", "The cut breaks 10.3 La–O (2.37 to 2.87 Å) and 10.3 Sr–O (2.45 to 2.85 Å) bonds per nm², for the two new faces together.", "The slab's two sides differ, so its energy and stress are their means, and any pair of numbers is in the order of the terminations.", "The slab's atoms weren't shaken in DFT, so any distortion that orders the orbitals at the face may have been missed. In our tests with a U on six faces whose ions have a choice of orbitals, shaking lowered two surface energies, by 12 and 23%.", "The slab is bare and stoichiometric. A learned potential (PET-OMat) chose its cut and starting positions, from which r²SCAN relaxed it, with its middle held. A reconstruction may have been missed.", "The remaining notes are on the crystal's structure and ground state.", "Where the moments lie on non-metals, the gap in r²SCAN can be far narrower than a hybrid functional's.", "r²SCAN can choose the wrong magnetic order, or give one to a crystal that really has none."], "caution": "Some of these results are doubtful; see the notes after them.", "structure": {"cell": {"a": 6.924, "b": 4.14, "c": 7.007, "beta": 97.97}, "sites": [["Sr", "2a", 0, 0, 0], ["La", "2a", 0.3975, 0, 0.418], ["O", "2a", 0.0513, 0, 0.3739], ["O", "2a", 0.3538, 0, 0.0932], ["O", "2a", 0.6332, 0, 0.7701], ["O", "2a", 0.7708, 0, 0.654]], "relaxed_in": "r²SCAN", "starting_structure": "a calculated one from the Alexandria database", "slab": {"atoms": 36, "thickness_A": 20.6, "surface_cell": {"a": 4.14, "b": 7.01, "gamma": 90.0}}}, "values": {"mean_surface_energy_J_per_m2": 0.77, "ionisation_energy_eV": [5.83, 3.67], "electron_affinity_eV": [5.54, 3.37], "ionisation_energy_hse06_eV": [7.24, 4.25], "electron_affinity_hse06_eV": [5.48, 2.49], "work_function_eV": [5.71, 3.55], "mean_tensile_surface_stress_averaged_over_directions_N_per_m": 0.1, "outer_atoms_move_out_from_slab_middle_A": [{"O": -0.14}, {"O": -0.17}], "moment_within_spheres_of_topmost_atoms_μB": [{"O": 0.39}, {"O": 0.03}], "their_moment_within_spheres_in_the_crystal_μB": [{"O": 0.31}, {"O": 0.01}]}, "ground_state": {"method": "r²SCAN", "program": "dft", "energy_above_hull_meV_per_atom": 90, "magnetic_order": "ferromagnetic", "kind_of_order_is_decided_in_this_method": false}, "notes_on_the_results": {"notes": ["Those differ slightly, which adds to the error of any difference between the runs, and can by itself fail a check.", "Relaxing moves O atoms by up to 2.0 Å, so the values are of a face that has rearranged, and may no longer end as it was cut.", "The slab has no gap. That may be because its faces have states of their own or charge passes between them, but also because its d or f electrons have filled other orbitals than in the crystal, so all its values are doubtful.", "HSE06 was run on a mesh that is coarse for a slab with no gap, so its band edges are less sure.", "HSE06 changes the step in potential across the face by 0.6 eV, far more than usual, so its band edges are less sure.", "Another cut of this face gives 0.84 J/m², as the mean of its two sides.", "The remaining notes are on the crystal's structure and ground state.", "The magnetic order is undecided, since the lowest states are too close to rank with confidence.", "The gap depends on the order: in r²SCAN and on the same k-points, another state, with opposed spins and no net moment, has a gap that is 0.13 eV wider."]}, "run_times": {"this_property": ["The learned potential PET-OMat, first guess at the structure, which DFT may not use (6 atoms): 9 s on 4 vCPUs (AMD EPYC).", "The learned potential PET-OMat, screening and relaxations of candidate slabs, 4 runs (at most 96 atoms): from 42 s (1 face) to 4.0 min (12 faces) on 16 vCPUs, summing to 7.1 min.", "r²SCAN single point (36 atoms, 28 k-points, spin-polarised, cell with vacuum): 6 s on one H100 GPU.", "r²SCAN single point, 4 runs (spin-polarised): from 8 s (6 atoms, 245 k-points) to 99 s (18 atoms, 49 k-points, cell with vacuum) on 4 vCPUs, summing to 3.0 min.", "r²SCAN single point, 6 runs (spin-polarised): from 30 s (6 atoms, 1,960 k-points) to 7.9 min (36 atoms, 112 k-points, cell with vacuum) on 16 vCPUs, summing to 18 min.", "r²SCAN relaxation in a fixed cell, 2 runs (spin-polarised, cell with vacuum, 7 steps): 58 s (24 atoms, 18 k-points) and 5.7 min (36 atoms, 45 k-points) on 16 vCPUs (AMD EPYC).", "r²SCAN relaxation in a fixed cell (24 atoms, 45 k-points, spin-polarised, cell with vacuum, 6 steps): 7 s on one H100 GPU.", "r²SCAN single point with band energies, 2 runs (36 atoms, 112 k-points, bands at 35 k-points, spin-polarised, cell with vacuum): 4.8 to 6.8 min each on 16 vCPUs (AMD EPYC).", "HSE06 single point with band energies (6 atoms, 75 k-points, bands at 7 k-points, spin-polarised): 22 s on 16 vCPUs (AMD EPYC).", "r²SCAN single point with band energies, 2 runs (6 atoms, bands at 1 k-point, spin-polarised): 8 s (196 k-points) and 11 s (75 k-points) on 4 vCPUs.", "HSE06 single point (24 atoms, 15 k-points, spin-polarised, cell with vacuum): 45 min on 16 vCPUs (Intel Xeon).", "r²SCAN single point, 24 runs (spin-polarised): from 17 s (24 atoms, 15 k-points, cell with vacuum) to 6.3 min (36 atoms, 112 k-points, cell with vacuum) on 16 vCPUs (AMD EPYC), summing to 50 min.", "r²SCAN single point, 2 runs (6 atoms, 280 k-points, spin-polarised): 21 to 29 s each on 4 vCPUs (AMD EPYC).", "r²SCAN relaxation in a fixed cell, 12 runs (spin-polarised, cell with vacuum): from 71 s (24 atoms, 54 k-points, 6 steps) to 4.7 min (36 atoms, 54 k-points, 7 steps) on 16 vCPUs (AMD EPYC), summing to 27 min.", "HSE06 single point, 4 runs (24 atoms, 15 k-points, spin-polarised, cell with vacuum): 2.0 to 2.7 min each on 16 vCPUs (AMD EPYC), summing to 9.2 min.", "Together these used 47 vCPU-hours and 13 s of an H100.", "These runs were for 7 cuts of its faces together."]}}